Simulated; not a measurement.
{"step": "CoCp2* → Co(Cp)* + (Cp)*", "covered_by": "Si*, 22 in the cell, or 14.1 a nm²", "abbreviations": {"Cp": "cyclopentadienyl, C5H5"}, "face": "CoSi(100)", "about": "Part of a network of reactions for the thermal atomic layer deposition of CoSi on itself. The slab was cut from the crystal at rev-vdW-DF2's lattice (a = 4.419 Å), and is 7.5 Å thick, with its lowest 50% of atoms held and Co and Si outermost. In rev-vdW-DF2 it had the lowest surface energy, by only 1 to 3%, of 29 endings of 6 low-index faces that aren't polar, each in its smallest cell, at chemical potentials midway between those of the film's equilibria with its two neighbouring solids. In rev-vdW-DF2's tests of this slab with Cl, CO and an adatom, a finer k-mesh than the energies' moved an energy of adsorption by up to 0.008 eV (0.5%), a wider cell (where the site was the same) by 0.005 eV (0.3%), and more held layers by 0.01 eV (0.7%), where the percentages are of those energies' mean size. The clean slab has no moment in rev-vdW-DF2, but r²SCAN+rVV10 has a magnetic state that is 20 meV an atom lower, which isn't used.", "method": "Plane-wave PAW DFT in our DFT code. rev-vdW-DF2 made the structures and vibrations, from starts that learned potentials proposed, and r²SCAN+rVV10, optB88-vdW and RPBE are single points on those structures. optB88-vdW is close kin to rev-vdW-DF2, so their agreement shows little. RPBE has no dispersion, so it binds large fragments too weakly, to the slab and to each other. A star marks what is adsorbed. Energies are electronic, with no zero-point energy unless they say so. PET-MAD ran with D3 dispersion. The slab is Co64Si64, with its lowest 64 atoms held, in a cell of 1.56 nm² by 30 Å, with a dipole correction. Its k-mesh is 2×2 shifted for structures and 2×2 shifted for energies, which are extrapolated from a Gaussian smearing of 0.2 eV. Each energy had a search for lower electronic states. rev-vdW-DF2's also tested for a magnet, and the other methods have spin only where it found one. In a bond or a structure the slab's atoms are marked (s) and the layer's (l), and z is from the slab's highest atom under the layer alone. Atoms count as bonded within 1.22 times the sum of their covalent radii plus 0.1 Å, and hollows of different stacking aren't told apart. Wavenumbers are with the slab held still, so by the reduced mass the stretch of a bond to one of its atoms is too low, by up to about half where that atom is much the lighter. The layer is held still too, so the stretch of a heavy atom's bond to one of its light atoms can be several times too low. The layer serves as the surface. Its atoms stay near their places in the lowest arrangement found in which all touch the slab, and none of the slab's moves by over about 1.8 Å. Each energy is taken against that layer alone. Whatever the equation names is added to the whole layer. Whether such a layer would form, or last at a process's temperature, isn't tested here. Each reactant and product is at its lowest found, in a cell of its own with the whole layer. But CoCp2* was sought by landing the free molecule, so a lower form may lie behind a barrier. A path may pass through such a form, and the values still count from the given one.", "the_layer_alone_in_rev-vdW-DF2": {"copies_by_their_bonds": {"Si to 1 Co and 1 Si": 10, "Si to 2 Co and 2 Si": 4, "Si to 2 Co and 3 Si": 2, "Si to 1 Co": 2, "Si to 2 Co and 1 Si": 2, "Si to 1 Si": 2}, "contacts_of_bonding_length_between_copies": {"Si–Si": 30}}, "search": "The learned potential PET-MAD began 32 scans, and refined the lowest. DFT tried 2 of its lowest paths, and a lower one may exist. Moves between sites are taken to be faster than the step.", "known_errors": ["Against 15 barriers of small molecules on Ru, Rh, Ir and NiAl, derived from measurements (three are those of functionals that match molecular beams, one of them RPBE), the mean absolute error was 0.41 eV (46% of the mean size) in rev-vdW-DF2, 0.50 (55%) in r²SCAN+rVV10, 0.35 (39%) in optB88-vdW and 0.16 (18%) in RPBE. On average rev-vdW-DF2 put the 7 from the gas 0.56 eV (77%) too low, the 5 splittings on the surface 0.29 eV (31%) too low and the 3 recombinations 0.28 eV (22%) too high. In rev-vdW-DF2, 29 differences between them of over 0.2 eV (0.87 on average) were 58% off, and 86% had the right sign. So rev-vdW-DF2 missed our pass mark (0.2 eV and 25%, with differences under 50% off and 85% right in sign). RPBE met it. Trends between faces are barely tested. No measured case had a halogen, a precursor or a large ligand, or was on Mo or a silicide.", "In all 26 whole reactions that were checked against tabulated enthalpies (of metal halides, carbonyls and RuO₄), all four methods put the way from the gaseous precursor to the film too far uphill, by a mean 1.6 to 1.9 eV a molecule (47% to 57% of the mean size). Their spread doesn't show this error, and how it's shared among the steps is unknown.", "That check is of clean faces. Among spectators only two values were checked, water's binding among O on Ru and CO's barrier to burning among O on Rh (with 0.44 of a layer, against the measured 0.5), and the mean absolute error was 0.18 eV (20% of the mean size) in rev-vdW-DF2, 0.33 (37%) in r²SCAN+rVV10, 0.18 (21%) in optB88-vdW and 0.27 (30%) in RPBE. These are too few for a pass.", "A lower arrangement may exist. A fragment that is no step's reactant has seldom had such a start.", "Of 161 random states and tops on covered faces, a search twice as long from another seed found one lower by over 0.1 eV for 29 (18%), by 1.12 eV at most, and only a higher one for 25. It found one for 1 of the 2 that had none.", "In 14 random cases with no spin in the narrower cells, VASP's r²SCAN+rVV10 gave the saddles' heights over their two ends within 0.008 eV of this program's on average (1.0% of their mean size), and 0.04 eV at worst."], "outcome": "The top is a saddle that was converged on DFT's forces, with a negative curvature along its mode. DFT relaxations from its two sides gave the structures before and after it. Those could stop at 0.05 eV/Å, so either may be a shelf and no true minimum. It's the highest point of a path of several stages, not all of which DFT followed.", "top_above_the_reactants_eV": {"covered": {"rev-vdW-DF2": 1.36, "r²SCAN+rVV10": 1.59, "optB88-vdW": 1.26, "RPBE": 1.82, "range": "0.56 eV, 37% of their mean size (0.33 eV without RPBE)"}}, "top_above_the_free_molecule_eV": {"covered": {"rev-vdW-DF2": 0.13, "optB88-vdW": -0.02, "RPBE": 1.42, "range": "1.44 eV, 275% of their mean size (0.15 eV without RPBE)", "signs": "too near zero to tell"}}, "rates": {"about": "By transition-state theory, at kT/h over the highest in free energy of the top and the two sides, with no tunnelling, diffusion or count of equivalent paths. Where two fragments meet, a constant is per site, and is to be multiplied by both coverages. The adsorbate's atoms vibrate harmonically on a rigid slab, with imaginary modes and those under 50 cm⁻¹ raised to that, which understates the entropy of what is loosely bound. They leave out the layer's own vibrations and the entropy of its arrangements. The products apart have no energy here, so no rise to them is counted.", "°C": [200, 300, 400], "forward": {"rev-vdW-DF2_zero_point_change_to_the_top_eV": -0.09, "rev-vdW-DF2_prefactor_over_the_top_at_300_°C_per_s": "4.1e+12", "log10_rate_constant_per_s": {"rev-vdW-DF2": [-1.0, 1.4, 3.2], "r²SCAN+rVV10": [-3.5, -0.6, 1.4], "optB88-vdW": [0.1, 2.4, 3.9], "RPBE": [-5.8, -2.6, -0.2], "range": [5.9, 5.0, 4.1], "range_without_RPBE": [3.6, 3.0, 2.5]}}, "from_the_gas": {"about": "Of an ideal gas that is trapped at every collision, and then either leaves or takes this step, on 15 sites a nm².", "collisions_per_site_and_s_at_10_Pa": [5900.0, 5300.0, 4900.0], "log10_chance_per_collision": {"rev-vdW-DF2": [-7.5, -7.2, -6.9], "optB88-vdW": [-6.0, -5.9, -5.8], "RPBE": [-21.3, -18.6, -16.6], "range": [15.3, 12.7, 10.8], "range_without_RPBE": [1.5, 1.3, 1.1]}}}, "in_rev-vdW-DF2": {"apart": {"CoCp2*": "C to 1 Si"}, "along_the_path": {"before": {"eV_against_the_top_on_the_structures_mesh": -0.28, "parting_Co1–C14_Å": 2.05, "bonded": "Co to 2 Si; C to 1 Si (×2)"}, "top": {"eV_against_the_top_on_the_structures_mesh": 0.0, "parting_Co1–C14_Å": 2.54, "bonded": "Co to 2 Si; C to 1 Si (×2)"}, "after": {"eV_against_the_top_on_the_structures_mesh": -3.18, "parting_Co1–C14_Å": 4.81, "bonded": "Co to 3 Si; C to 1 Si"}}, "at_the_top": {"bonds_to_the_slab_Å": {"Co1–Si(l)": [2.32, 2.38], "C12–Si(l)": [1.94], "C20–Si(l)": [2.02]}, "own_bonds_Å": {"Co1–C2": 2.1, "Co1–C4": 2.14, "C2–C4": 1.43, "Co1–C6": 2.12, "C4–C6": 1.42, "Co1–C8": 2.11, "C6–C8": 1.44, "Co1–C10": 2.11, "C2–C10": 1.44, "C8–C10": 1.42, "C12–C14": 1.5, "C14–C16": 1.44, "C16–C18": 1.37, "C12–C20": 1.53, "C18–C20": 1.47}, "bader_charge_e": -0.98, "bader_charges_e": {"Co1": 0.34, "C2": -0.11, "C4": -0.1, "C6": -0.1, "C8": -0.11, "C10": -0.1, "C12": -0.57, "C14": -0.11, "C16": -0.04, "C18": -0.03, "C20": -0.49}, "work_function_eV": {"the_layer_alone": 4.49, "with_it": 3.97}, "moment_of_the_cell_μB": 0.95, "wavenumbers_cm-1": "226i 47 52 69 93 117 134 144 173 198 273 293 303 333 345 496 561 563 604 620 745 755 774 785 795 806 811 825 873 883 889 910 936 953 978 999 1006 1037 1038 1047 1087 1099 1106 1132 1221 1240 1272 1326 1335 1340 1390 1416 1482 2894 2947 3013 3082 3101 3115 3128 3133 3144 3151", "structure_Å": "Co1 0.00 0.00 3.93; C2 -1.16 1.28 5.13; H3 -1.74 2.14 4.79; C4 -1.65 -0.06 5.28; H5 -2.65 -0.40 5.03; C6 -0.59 -0.85 5.78; H7 -0.64 -1.91 6.02; C8 0.56 0.00 5.96; H9 1.53 -0.32 6.33; C10 0.21 1.31 5.57; H11 0.85 2.19 5.58; C12 2.56 -1.41 3.43; H13 2.70 -0.38 3.82; C14 1.38 -2.13 4.00; H15 0.50 -2.41 3.41; C16 1.88 -3.20 4.82; H17 1.25 -3.91 5.35; C18 3.22 -3.36 4.61; H19 3.82 -4.19 4.98; C20 3.76 -2.31 3.72; H21 4.64 -1.80 4.14; Si(l) -0.70 1.38 2.12; Si(l) -0.32 -0.91 1.82; Si(l) 2.10 -1.11 1.56; Si(l) 4.39 -2.62 1.83"}}, "notes": ["CoCp2* is taken as it lands from the gas, with no full bond from its Co to the slab. A form with one may be much lower, and may be the one in which it lands on another face.", "The clean face's top is no saddle.", "The two faces' tops are bound in unlike ways, so their difference includes a change of path."], "doubts": ["Some of these results are doubtful; see the notes after them."], "notes_on_the_results": {"doubts": ["CoCp2* on the clean face has a moment, but r²SCAN+rVV10 would make the whole slab a magnet. So that method ran without spin, and its energy includes rev-vdW-DF2's change with spin, of -0.00 eV.", "The top has a moment, but r²SCAN+rVV10 would make the whole slab a magnet. So that method ran without spin, and its energy includes rev-vdW-DF2's change with spin, of -0.10 eV.", "The clean face's top has a moment, but r²SCAN+rVV10 would make the whole slab a magnet. So that method ran without spin, and its energy includes rev-vdW-DF2's change with spin, of -0.12 eV."]}, "run_times": ["a search for a fragment's layers with the learned potential PET-MAD (160 atoms): 7,965 s on 16 vCPUs (AMD EPYC).", "anneals by molecular dynamics, and relaxations with a learned potential, and not DFT (150 atoms): 121 s on one shared H100.", "relaxations with a learned potential, and not DFT (150 atoms): 2 s on one shared H100.", "rev-vdW-DF2 relaxation of a slab in our DFT code, 5 runs (150 atoms): 144 to 285 s each on 16 vCPUs (AMD EPYC).", "rev-vdW-DF2 single point on a slab in our DFT code, with a search for lower electronic states, 5 runs (150 to 171 atoms): 52 to 1,411 s each on 16 vCPUs (AMD EPYC, Intel Xeon).", "a search for a fragment's poses with the learned potential PET-MAD (171 atoms): 2,186 s on 16 vCPUs (AMD EPYC).", "a search for a step's saddles with the learned potential PET-MAD (171 atoms): 8,782 s on 16 vCPUs (Intel Xeon).", "rev-vdW-DF2 search for a saddle and its ends in our DFT code, with the learned potential PET-MAD choosing the steps (171 atoms): 9,898 s on 16 vCPUs (AMD EPYC).", "r²SCAN+rVV10 single point on a slab in our DFT code, with a search for lower electronic states, 2 runs (150 to 171 atoms): 496 to 1,030 s each on 16 vCPUs (Intel Xeon).", "optB88-vdW single point on a slab in our DFT code, with a search for lower electronic states, 2 runs (150 to 171 atoms): 60 to 1,286 s each on 16 vCPUs (AMD EPYC).", "RPBE single point on a slab in our DFT code, with a search for lower electronic states, 2 runs (150 to 171 atoms): 80 to 871 s each on 16 vCPUs (Intel Xeon).", "rev-vdW-DF2 force constants of an adsorbate by finite differences in our DFT code, 4 runs (171 atoms): 1,602 to 4,111 s each on 16 vCPUs (AMD EPYC, Intel Xeon)."]}